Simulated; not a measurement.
{"formula": "Y5RhAg4", "space_group": "P4/mmm", "property": "plasma frequency and Fermi velocity", "method": {"name": "r²SCAN", "program": "The DFT code and BoltzTraP2 26.3.1", "known_error": "In our tests on 28 metals, its plasma frequencies missed the measured ones by 13% in the median and were mostly too high, most of all in the magnets Fe and FeSn, at 1.7 and 2.6 times the measured."}, "notes": ["BoltzTraP2 interpolated the bands from 570 irreducible k-points. The sums over the Fermi surface are at 300 K, without spin–orbit coupling. The plasma frequency is Drude's, unscreened. All electrons are taken to have one mean free path λ, which isn't calculated. Correlations that make electrons heavier are left out."], "structure": {"cell": {"a": 3.559, "c": 18.147}, "sites": [["Y", "1a", 0, 0, 0], ["Y", "2g", 0, 0, 0.2044], ["Y", "2g", 0, 0, 0.4097], ["Rh", "1d", 0.5, 0.5, 0.5], ["Ag", "2h", 0.5, 0.5, 0.1013], ["Ag", "2h", 0.5, 0.5, 0.3064]], "relaxed_in": "r²SCAN", "starting_structure": "a calculated one from the Alexandria database"}, "values": {"plasma_frequency_eV": 4.45, "rms_fermi_velocity_1e5_m_per_s": 5.27, "resistivity_times_mean_free_path_1e-16_ohm_m2": 13.8, "lowest_plasma_frequency_eV": 3.8, "highest_plasma_frequency_eV": 4.74, "resistivity_times_mean_free_path_along_best_axis_1e-16_ohm_m2": 12.0, "resistivity_times_mean_free_path_along_worst_axis_1e-16_ohm_m2": 19.7}, "ground_state": {"method": "r²SCAN", "program": "dft", "energy_above_hull_meV_per_atom": 8, "magnetic_order": "none"}, "notes_on_the_results": {"notes": ["The plasma frequency is 4.74 eV in the ab plane and 3.80 along c, with a root mean square of 4.45. On their own k-mesh, these sums have 0.63 states per eV and atom at the Fermi level.", "The resistivity times λ is 12.0 × 10⁻¹⁶ Ω m² in the ab plane and 19.7 along c, with a harmonic mean of 13.8."]}, "run_times": {"this_property": ["r²SCAN single point with band energies (10 atoms, 256 k-points, bands at 45 k-points): 16 s on 4 vCPUs (AMD EPYC).", "r²SCAN single point with band energies, 6 runs (10 atoms, 256 k-points): from 10 s (bands at 108 k-points) to 19 s (bands at 320 k-points) on 16 vCPUs (AMD EPYC), summing to 94 s.", "BoltzTraP2, band interpolation and Boltzmann transport, 4 runs (10 atoms): from 6 s (10 bands, 108 irreducible k-points) to 10 s (10 bands, 570 irreducible k-points) on 4 vCPUs (AMD EPYC), summing to 30 s.", "Together these used 28 vCPU-minutes."]}}